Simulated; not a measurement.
{"formula": "InN", "space_group": "F-43m", "property": "Seebeck coefficient against doping and temperature", "of": {"carriers": "electrons"}, "method": {"name": "Boltzmann equation at a constant relaxation time, on r²SCAN's bands with spin–orbit coupling", "program": "The DFT code and BoltzTraP2 26.3.1", "known_error": "In our tests on six undoped semimetals at 300 K, it had the wrong sign in four, and missed the measured coefficients by 9 to 177 μV/K. In later tests with the DFT code on ScAs and WSi₂, whose bands overlap by over 1 eV, it had the right signs, and missed their small coefficients by up to 7 μV/K. In our tests on 18 doped crystals with gaps under 1 eV in r²SCAN, it missed 76 measured coefficients by 24 μV/K in the median, and nine in ten by under 100."}, "notes": ["BoltzTraP2 interpolated the bands from 141 k-points that symmetry leaves distinct, and misses further points near the edges by about 2 meV.", "The undoped values hang on the gap, and the coefficient above all on the assumption that electrons and holes have the same relaxation time.", "Each mass is that of one parabolic band with as many electrons and the same conductivity or Seebeck coefficient. Those are of the electrons alone, and count the undoped crystal's own among them.", "While one sign of carrier conducts, the coefficient depends on how the relaxation time changes with energy, and not on its length. The second set of values has scattering in proportion to the density of states, which in doped crystals missed measurements by more, nearly always falling short, and sometimes had the wrong sign.", "Doping only moves the Fermi level in the static crystal's bands, which is crude at 10²¹ per cm³. Phonon drag and polarons are left out, and whether the crystal can be so doped or so heated isn't calculated."], "caution": "Some of these results are doubtful; see the notes after them.", "structure": {"cell": {"a": 4.999}, "sites": [["In", "4a", 0, 0, 0], ["N", "4c", 0.25, 0.25, 0.25]], "relaxed_in": "r²SCAN", "starting_structure": "a calculated one from the Open Quantum Materials Database"}, "values": {"net_doping_per_cm3": [1e+18, 1e+19, 1e+20, 1e+21], "seebeck_coefficient_microvolt_per_K": {"300 K": [-64, -42, null, null], "600 K": [-55, -72, null, null], "900 K": [-48, -66, null, null]}, "seebeck_coefficient_with_scattering_by_density_of_states_microvolt_per_K": {"300 K": [-14, -2, null, null], "600 K": [-16, -7, null, null], "900 K": [-16, -11, null, null]}, "conductivity_over_relaxation_time_1e18_per_ohm_m_s": {"300 K": [0.84, 2.9, null, null], "600 K": [2.0, 3.0, null, null], "900 K": [3.7, 4.2, null, null]}, "undoped_seebeck_coefficient_microvolt_per_K": {"300 K": -54, "600 K": -51, "900 K": -45}, "undoped_seebeck_coefficient_with_scattering_by_density_of_states_microvolt_per_K": {"300 K": -19, "600 K": -17, "900 K": -16}, "undoped_conductivity_over_relaxation_time_1e18_per_ohm_m_s": {"300 K": 0.72, "600 K": 2.0, "900 K": 3.7}, "undoped_carriers_of_each_sign_per_cm3": {"300 K": 1.3e+18, "600 K": 5.8e+18, "900 K": 1.4e+19}, "fermi_level_above_the_conduction_band_bottom_eV": {"300 K": [0.13, 0.29, null, null], "600 K": [0.21, 0.29, null, null], "900 K": [0.29, 0.33, null, null]}, "conductivity_mass_in_electron_masses": {"300 K": [0.059, 0.098, null, null], "600 K": [0.091, 0.11, null, null], "900 K": [0.12, 0.13, null, null]}, "seebeck_mass_in_electron_masses": {"300 K": [0.04, 0.066, null, null], "600 K": [0.061, 0.071, null, null], "900 K": [0.081, 0.086, null, null]}, "highest_power_factor_over_relaxation_time_1e10_W_per_m_K2_s": {"300 K": 0.52, "600 K": 2.0, "900 K": 3.9}, "doping_at_that_power_factor_per_cm3": {"300 K": 5e+18, "600 K": 4e+19, "900 K": 4e+19}, "seebeck_coefficient_at_that_power_factor_microvolt_per_K": {"300 K": -53, "600 K": -52, "900 K": -72}, "gap_of_these_bands_eV": 0.0}, "ground_state": {"method": "r²SCAN", "program": "dft", "energy_above_hull_meV_per_atom": 13, "magnetic_order": "none"}, "notes_on_the_results": {"notes": ["The undoped crystal's own electrons and holes change the coefficient by 10 μV/K or more up to 10¹⁸ per cm³ at 300 K, up to 10¹⁹ at 600 K and up to 10¹⁹ at 900 K, and the second set's often at heavier doping and lower temperature too. Those values hang on the gap, and on giving electrons and holes the same relaxation time. r²SCAN can close a real gap. HSE06 gives these bands a gap of 0.48 eV.", "The bands have next to no gap or overlap, against a gap or overlap of under 0.05 eV without spin–orbit coupling. A narrow gap or an overlap can change much with the method, and these results with it.", "Within 0.3 eV of their bottom, the conduction bands have minima at Γ (one valley).", "If the real crystal has a gap, even HSE06 may leave it too narrow or closed, since the structure was relaxed without one, which can move the bonds that set it.", "A null Seebeck coefficient at one doping is where the Fermi level would lie over 0.5 eV beyond the gap, which wasn't calculated.", "The highest power factor is sought among the dopings of 10¹⁷ to 10²¹ per cm³ that give the coefficient the carriers' own sign, and leave the Fermi level within 0.5 eV of the gap. At 600 and 900 K it is still rising at one of those limits. At 300, 600 and 900 K its coefficient is under 100 μV/K in size, so the carriers' own conduction of heat would leave a poor thermoelectric.", "The remaining notes are on the crystal's structure and ground state.", "The crystal lies 13 meV per atom above another structure of this formula, a measured one (COD 1010169) in space group P6_3mc.", "The ground state's bands, in r²SCAN, touch or overlap only slightly, and that functional can close a real gap."]}, "run_times": {"this_property": ["r²SCAN+SOC single point with band energies, 4 runs (2 atoms, 12×12×12 k-mesh): from 6 s (bands at 56 k-points) to 9 s (bands at 38 k-points) on 4 vCPUs (AMD EPYC), summing to 30 s.", "BoltzTraP2, band interpolation and Boltzmann transport (2 atoms, 8 bands, 141 irreducible k-points): 37 s on 4 vCPUs (Intel Xeon).", "BoltzTraP2, band interpolation and search for valleys (2 atoms, 8 bands, 141 irreducible k-points): 56 s on 4 vCPUs (Intel Xeon).", "Together these used 8.2 vCPU-minutes."]}}